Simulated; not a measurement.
{"formula": "Cu3O2(SO4)", "space_group": "P2_1", "property": "relaxed structure and formation energy", "method": {"name": "r²SCAN", "program": "dft", "known_error": "On oxides and halides in our tests, it missed measured formation enthalpies by 0.07 eV per atom and volumes by 1% on average. Its competing phases and elements may have used any of our builds. Put on one zero, their energies agreed within 0.13 meV per atom in nine of ten, but about one magnetic run in fifty ended in another state."}, "notes": ["A learned potential took the relaxation's first steps, and DFT finished it. No distortion of lower symmetry was looked for, except any that an order of spins or orbitals brings, so the crystal may be unstable against one.", "The hull is built from a list of measured and predicted phases of these elements, in the same method. Most of those were relaxed by a learned potential and then loosely by DFT, which in a few left the potential's cell as it was.", "In our tests the cohesive energies of 22 transition metals missed by 0.4 eV per atom on average, and a compound carries its elements' errors in proportion.", "A label such as Cu1 counts that element's sites, in the structure's order.", "The formation energy is relative to fcc Cu, orthorhombic S₈ and O₂ molecules.", "Our list of phases has no other structure of this formula, so none was compared.", "Its gap is called direct or indirect in the zone of the magnetic cell, which is twice as large as the crystal's primitive cell and folds its bands.", "r²SCAN can choose the wrong magnetic order, or give one to a crystal that really has none."], "caution": "Some of these results are doubtful; see the notes after them.", "values": {"formation_energy_eV_per_atom": -0.961, "energy_above_hull_meV_per_atom": 79, "cohesive_energy_eV_per_atom": 4.13, "band_gap_eV": 0.56, "gap_is_direct": false, "least_direct_gap_eV": 0.57, "density_g_per_cm3": 4.76, "volume_Å3_per_atom": 11.12, "magnetic_order": "antiferromagnetic", "kind_of_order_is_decided_in_this_method": true, "net_moment_μB_per_formula_unit": 0.0, "dimensions_of_bonding": 3, "is_polar": true, "nearest_neighbours_Å": {"S–O": 1.46, "Cu–O": 1.87}, "neighbours": {"Cu1": "4 O (2 at 1.91 and 2 at 1.92 Å) [CuO₄, all to one side, with angles of 85 to 158°]", "Cu2": "5 O at 1.92 to 2.25 Å [1 more O at 2.86 Å]", "Cu3": "5 O (3 at 1.87 to 1.99 and 2 at 2.24 to 2.36 Å)", "S": "4 O at 1.46 to 1.52 Å", "O1 and O6": "1 S at 1.46 to 1.52 Å and 2 Cu at 2.01 to 2.36 Å", "O2": "4 Cu at 1.91 to 1.99 Å", "O3": "4 Cu (1 at 1.87, 1 at 1.91 and 2 at 1.92 Å)", "O4": "1 S at 1.48 Å and 1 Cu at 2.24 Å (S–O–Cu 119°)", "O5": "1 S at 1.49 Å and 1 Cu at 1.93 Å (S–O–Cu 119°)"}, "shortest_distances_of_other_pairs_Å": {"Cu–Cu": 2.68}, "lowest_mixture_of_other_formulas": [{"formula": "CuSO4", "space_group": "Pnma", "share_of_atoms": 0.6, "formation_energy_eV_per_atom": -1.219, "structure_is_from": "the Materials Project"}, {"formula": "CuO", "space_group": "C2/c", "share_of_atoms": 0.4, "formation_energy_eV_per_atom": -0.771, "structure_is_from": "the Materials Project"}], "energy_above_that_mixture_meV_per_atom": 79}, "structure": {"cell": {"a": 6.176, "b": 5.161, "c": 7.15, "beta": 102.73}, "sites": [["Cu", "2a", 0.0425, 0, 0.4723], ["Cu", "2a", 0.1268, 0.0417, 0.8582], ["Cu", "2a", 0.3957, 0.5158, 0.7005], ["S", "2a", 0.3438, 0.4863, 0.1595], ["O", "2a", 0.1238, 0.3936, 0.037], ["O", "2a", 0.1394, 0.7564, 0.6774], ["O", "2a", 0.1775, 0.2576, 0.6535], ["O", "2a", 0.3141, 0.7451, 0.2386], ["O", "2a", 0.4082, 0.3002, 0.3216], ["O", "2a", 0.4954, 0.9884, 0.9627]], "relaxed_in": "r²SCAN", "before_relaxation": {"source": "a calculated one from the Alexandria database", "space_group": "Cmc2_1", "cell": {"a": 8.322, "b": 10.499, "c": 5.177}, "sites": [["Cu", "4a", 0, 0.0361, 0], ["Cu", "8b", 0.2279, 0.3865, 0.0145], ["S", "4a", 0, 0.3357, 0.4665], ["O", "4a", 0, 0.2802, 0.7292], ["O", "4a", 0, 0.4752, 0.4653], ["O", "8b", 0.1477, 0.2868, 0.3222], ["O", "8b", 0.1622, 0.0119, 0.2556]]}}, "notes_on_the_results": {"notes": ["The crystal's relaxation began in space group Cmc2_1 with 20 atoms in the primitive cell, and didn't keep that symmetry.", "Through its 4 O, Cu1 shares edges with 4 Cu, and corners with 4 Cu (Cu–O–Cu 121 to 144°). Through its 5 O, Cu2 shares an edge with 1 Cu, and corners with 7 Cu (Cu–O–Cu 112 to 142°) and 3 S. Through its 5 O, Cu3 shares an edge with 1 Cu, and corners with 5 Cu (Cu–O–Cu 112 to 144°) and 3 S. Through its 4 O, S shares corners with 6 Cu.", "Without a U, the gap in r²SCAN of a compound with moments on an open d shell can be several times too narrow."]}, "run_times": {"relaxation_and_ground_state": ["The learned potential PET-MAD, first guess at the structure, which DFT may not use (20 atoms): 16 s on 4 vCPUs (AMD EPYC).", "r²SCAN single point, 2 runs (20 atoms): 18 s (120 k-points, light settings) and 24 s (48 k-points, spin-polarised) on 4 vCPUs (AMD EPYC).", "r²SCAN single point, 31 runs (spin-polarised): from 11 s (20 atoms, 120 k-points, light settings) to 2.5 min (40 atoms, 210 k-points) on 16 vCPUs (AMD EPYC), summing to 16 min.", "r²SCAN relaxation, 6 runs (spin-polarised): from 20 s (20 atoms, 90 k-points, 2 steps) to 3.0 min (40 atoms, 105 k-points, 7 steps) on 16 vCPUs (AMD EPYC), summing to 8.3 min.", "r²SCAN single point with band energies, 3 runs (40 atoms, 96 k-points, spin-polarised): from 3.1 min (bands at 23 k-points) to 5.0 min (bands at 115 k-points) on 16 vCPUs (AMD EPYC), summing to 12 min.", "Together these used 9.7 vCPU-hours."]}}